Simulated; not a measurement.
{"case": "Se in place of Ge at the interface of NiGe(010) on Ge(001)", "method": "The results below are calculated by density functional theory, and not measured. Each follows the name of its functional. The learned potential PET-MAD relaxed 254 starting structures. From its lowest, undistorted sites and displacements of the best, r²SCAN in our DFT code (PAW, 500 eV, Gaussian smearing of 0.1 eV) relaxed 31 to 0.02 eV/Å on a shifted 3×3 k-mesh, and gave the listed sites' values on 5×5. The slab has a dipole correction. Its two ends are held, at the distance that PET-MAD's relaxation or else the clean cell gave, unless r²SCAN's stress across it was over 0.3 GPa and so reset that. HSE06, also in our DFT code, ran on the whole cell at r²SCAN's structures. Its value is its difference from r²SCAN on 2×2, added to r²SCAN's. Taking that on 2×2 with another shift instead moves the energies and shifts that are given by up to 0.09 eV. For 5 of HSE06's sites our DFT code warned that a state with a gap or unpaired electrons might lie lower, which wasn't pursued. Band edges are the bulk crystal's in the same functional, placed in the cell by the potential at its atoms. For the lower density, only each region's lowest site, and any undistorted rival of a distorted one, were relaxed again by r²SCAN in a wider cell, with spin where they had it and values on 3×3. The meshes leave a change of under about 0.03 eV between the densities unresolved. A site has spin only where a moment is given. Nothing has spin–orbit coupling.", "check_against_measurements": "This method failed its check against measurements: r²SCAN missed 14 segregation and partition energies at silicides and germanides by 0.46 eV (root mean square), against 0.28 eV for guessing zero, though nearly all of those rest on one study each and about half weren't at equilibrium. Its shifts at the lowest site missed 22 measured changes in the effective barrier, mostly at unknown densities of dopant, by 0.26 eV, against 0.29 eV for guessing no change, and had the right sign for only 11 of the 15 that were 0.1 eV or more. No measurement tested the segregation energy from the semiconductor's interior, which site is lowest, the barriers themselves, or any value in HSE06 or at the lower density.", "numerical_checks": "In 24 cases at contacts, r²SCAN single points in VASP came within 0.08 eV of our DFT code's for one segregation energy each and any shift, and a finer k-mesh moved those by up to 0.04 eV. A longer search found no lower site for that energy but for a form of Se in Si that only a dense sheet can take. A slab thinner by a fifth moved four dopants' energies at one contact by up to 0.07 eV from the semiconductor's interior and 0.13 eV from the metal's.", "limits": "This is one ordered interface at 0 K, with one dopant atom in each cell. It has no steps, dislocations, vacancies, clusters or second phases, which can dominate a real sample, and nothing tests whether so much of the dopant would dissolve.", "interface": "Calculated figures here are r²SCAN's, unless another method is named. NiGe (MnP type, space group Pnma, with a = 5.31, b = 3.45 and c = 5.80 Å before straining) is laid with its (010) face on Ge(001), and its [0 0 1] direction along the semiconductor's [1 0 0]. The semiconductor has r²SCAN's own lattice, and the contact is strained to fit it, by −2.2% along that direction and +6.9% across it. This orientation was picked because it fits a small cell, and needn't be the one in which a real film grows. The Ge ends in a plane of 4 Ge. The next plane has 2 Ge, and the one over it 4 Ni and 4 Ge. At the interface, 2 Ge lie off the contact's own sites, and are counted with it. The bonds from the semiconductor to the contact, up to 1.2 times the sum of the covalent radii, are 6 Ge–Ni of 2.45 to 2.54 Å and 4 Ge–Ge of 2.48 to 2.53 Å. The slab has 30 Å of the semiconductor under 16 Å of the contact. The contact's far face is held on the strained crystal's sites, and is bare. Hydrogen closes every bond of the semiconductor's far face. The learned potential PET-MAD searched over where each crystal ends and how the two lie, with single atoms of Ni and Ge added or removed, and r²SCAN relaxed 10 of its lowest structures. The lowest of those was taken. Short anneals with that potential then found no lower arrangement of the same atoms. The search may have missed a lower structure, and kept only abrupt ones, so any mixing or further reaction of the two crystals is left out. The structure wasn't compared with a measured one.", "definitions": "The segregation energy is that of the cell with Se on the lowest site found at the interface, less that with it on the lowest found in one side's interior, both in place of Ge. It is negative where the dopant prefers the interface, which reaches from about 3.9 Å under the boundary to 4.3 Å over it. The boundary is the height at which Ge, below, meets NiGe. The energies in sites count from that lowest site at the interface. Every cell is neutral and has one dopant, so in an interior too the dopants form a sheet. Its carriers can pass to the other side, 1 to 2 nm away, so that reference isn't a bulk crystal's at a set Fermi level. The shift is the doped cell's barrier for electrons less the clean cell's, from the electrostatic potential at the deep atoms of each side, so that it includes any band bending in the first 1 to 2 nm. The barrier for holes changes by as much the other way. A barrier lies between the Fermi level and a band edge of bulk Ge, and is negative where the Fermi level is in that band. Se was also tried in place of Ni or as an interstitial, with DFT only where the potential put that near the lowest. Sites that replace different atoms are compared at the chemical potentials that the crystals Ge and NiGe set.", "warnings": ["HSE06 had a coarse k-mesh here, on which other contacts' shifts were up to about 0.1 eV off.", "Some of these results are doubtful; see the notes after them."], "dopant_density_in_1e14_per_cm2": 1.55, "segregation_energy_eV": {"from the interior of Ge": {"r2SCAN": -1.5, "HSE06": -1.61}, "from the interior of NiGe": {"r2SCAN": -0.62, "HSE06": -0.74}}, "electron_barrier_shift_eV": {"r2SCAN": 0.0, "HSE06": -0.02}, "lowest_site_at_the_interface": {"relaxed_in": "r2SCAN", "place": "the first atomic layer of NiGe", "sort": "in place of Ge", "height_over_the_boundary_A": 0.2, "neighbours": "1 Ni at 2.39 Å and 4 Ge at 2.46 to 2.80 Å", "replaces_atom": 101}, "partition_energy_eV": {"inside NiGe less inside Ge": {"r2SCAN": -0.88, "HSE06": -0.88}}, "barriers_eV": {"r2SCAN": {"clean": {"for electrons": 0.35, "for holes": 0.01}, "doped": {"for electrons": 0.35, "for holes": 0.01}}, "HSE06": {"clean": {"for electrons": 0.64, "for holes": 0.11}, "doped": {"for electrons": 0.62, "for holes": 0.13}}}, "at_a_lower_density_in_r2SCAN": {"dopant_density_in_1e14_per_cm2": 0.78, "segregation_energy_eV": {"from the interior of Ge": -1.48, "from the interior of NiGe": -0.6}, "electron_barrier_shift_eV": -0.01, "neighbours_at_the_interface": "1 Ni at 2.41 Å and 4 Ge at 2.46 to 2.80 Å"}, "sites": [{"relaxed_in": "r2SCAN", "place": "the interior of Ge", "sort": "in place of Ge", "height_over_the_boundary_A": -16.0, "neighbours": "4 Ge at 2.62 to 2.65 Å", "replaces_atom": 40, "counts_as_the_interface": false, "energy_eV": {"r2SCAN": 1.5, "HSE06": 1.61}, "raises_the_upper_ends_levels_against_the_lowers_by_eV": {"r2SCAN": 0.67}}, {"relaxed_in": "r2SCAN", "place": "the seventh atomic layer of Ge", "sort": "in place of Ge", "height_over_the_boundary_A": -8.9, "neighbours": "4 Ge at 2.61 to 2.67 Å", "replaces_atom": 54, "counts_as_the_interface": false, "energy_eV": {"r2SCAN": 1.36}, "raises_the_upper_ends_levels_against_the_lowers_by_eV": {"r2SCAN": 0.58}}, {"relaxed_in": "r2SCAN", "place": "the third atomic layer of Ge", "sort": "in place of Ge", "height_over_the_boundary_A": -3.3, "neighbours": "3 Ge at 2.51 to 2.63 Å", "replaces_atom": 82, "counts_as_the_interface": true, "energy_eV": {"r2SCAN": 0.79, "HSE06": 0.76}, "electron_barrier_shift_eV": {"r2SCAN": -0.46, "HSE06": -0.57}}, {"relaxed_in": "r2SCAN", "place": "the second atomic layer of Ge", "sort": "in place of Ge", "height_over_the_boundary_A": -2.0, "neighbours": "3 Ge at 2.46 to 2.91 Å", "replaces_atom": 77, "largest_move_of_another_atom_A": 0.9, "counts_as_the_interface": true, "energy_eV": {"r2SCAN": 0.19}, "electron_barrier_shift_eV": {"r2SCAN": -0.25}}, {"relaxed_in": "r2SCAN", "place": "the first atomic layer of Ge", "sort": "in place of Ge", "height_over_the_boundary_A": -0.7, "neighbours": "4 Ge at 2.52 to 3.01 Å and 1 Ni at 2.63 Å", "replaces_atom": 78, "moved_off_that_site_A": 0.5, "counts_as_the_interface": true, "energy_eV": {"r2SCAN": 0.26}, "electron_barrier_shift_eV": {"r2SCAN": -0.12}}, {"relaxed_in": "r2SCAN", "place": "the first atomic layer of NiGe", "sort": "in place of Ge", "height_over_the_boundary_A": 0.2, "neighbours": "1 Ni at 2.39 Å and 4 Ge at 2.46 to 2.80 Å", "replaces_atom": 101, "counts_as_the_interface": true, "energy_eV": {"r2SCAN": 0.0, "HSE06": 0.0}, "electron_barrier_shift_eV": {"r2SCAN": 0.0, "HSE06": -0.02}}, {"relaxed_in": "r2SCAN", "place": "the first atomic layer of NiGe", "sort": "in place of Ge", "height_over_the_boundary_A": 0.2, "neighbours": "1 Ni at 2.44 Å and 4 Ge at 2.47 to 2.72 Å", "replaces_atom": 101, "counts_as_the_interface": true, "energy_eV": {"r2SCAN": 0.05, "HSE06": 0.05}, "electron_barrier_shift_eV": {"r2SCAN": -0.02, "HSE06": -0.06}}, {"relaxed_in": "r2SCAN", "place": "the second atomic layer of NiGe", "sort": "in place of Ge", "height_over_the_boundary_A": 1.7, "neighbours": "4 Ni at 2.34 to 2.61 Å and 1 Ge at 2.56 Å", "replaces_atom": 87, "counts_as_the_interface": true, "energy_eV": {"r2SCAN": 0.17}, "electron_barrier_shift_eV": {"r2SCAN": 0.01}}, {"relaxed_in": "r2SCAN", "place": "the interior of NiGe", "sort": "in place of Ge", "height_over_the_boundary_A": 8.4, "neighbours": "6 Ni at 2.34 to 2.50 Å", "replaces_atom": 133, "counts_as_the_interface": false, "energy_eV": {"r2SCAN": 0.62, "HSE06": 0.74}}, {"relaxed_in": "r2SCAN", "place": "the interior of NiGe", "sort": "in place of Ge", "height_over_the_boundary_A": 8.4, "neighbours": "6 Ni at 2.36 to 2.48 Å", "replaces_atom": 134, "counts_as_the_interface": false, "energy_eV": {"r2SCAN": 0.66}}], "change_in_an_electrons_potential_energy": {"about": "In r²SCAN, with the dopant on that lowest site: the median over the other atoms in slices of 4 Å, against the deep atoms of Ge.", "height_over_the_boundary_A": [-29, -26, -22, -17, -14, -10, -6, -2, 2, 6, 10, 14, 17], "eV": [0.0, 0.0, 0.0, 0.0, 0.0, 0.0, 0.0, -0.01, 0.01, 0.0, 0.0, 0.0, 0.0]}, "structures": {"about": "Cartesian positions in Å, both relaxed in r²SCAN. The doped one has the lowest site at the interface, and began with the dopant displaced on a site that was already among the lowest. Atoms count from 1.", "cell": [[8.0261, 0.0, 0.0], [0.0, 8.0261, 0.0], [0.0, 0.0, 61.1142]], "boundary_z": 37.95, "held_atoms": [1, 2, 8, 9, 15, 16, 22, 23, 29, 30, 31, 32, 33, 34, 35, 36, 144, 145, 148, 149, 151, 152, 153, 154, 168, 169, 172, 173, 175, 176, 177, 178], "clean": ["Ge 3.985 5.715 7.808", "Ge 5.991 2.055 9.137", "Ge 5.990 4.057 10.553", "Ge 7.996 8.018 11.969", "Ge 7.996 1.998 13.388", "Ge 1.976 6.015 14.808", "Ge 1.975 8.021 16.228", "Ge 3.984 1.701 7.810", "Ge 5.990 6.068 9.138", "Ge 5.990 0.044 10.553", "Ge 7.996 4.005 11.969", "Ge 7.996 6.011 13.388", "Ge 1.976 2.002 14.808", "Ge 1.975 4.008 16.229", "Ge 7.997 5.714 7.810", "Ge 1.977 2.055 9.137", "Ge 1.977 4.057 10.553", "Ge 3.983 8.018 11.969", "Ge 3.983 1.998 13.388", "Ge 5.989 6.015 14.808", "Ge 5.988 8.021 16.229", "Ge 7.997 1.702 7.808", "Ge 1.979 6.068 9.137", "Ge 1.977 0.044 10.552", "Ge 3.983 4.005 11.969", "Ge 3.983 6.011 13.388", "Ge 5.989 2.002 14.808", "Ge 5.988 4.008 16.228", "H 3.984 4.208 7.546", "H 3.985 6.365 6.424", "H 3.985 2.345 6.423", "H 3.983 0.193 7.555", "H 7.997 6.357 6.423", "H 7.998 4.206 7.557", "H 7.997 2.353 6.425", "H 7.997 0.195 7.545", "Ge 3.982 4.007 17.649", "Ge 3.981 6.013 19.071", "Ge 5.987 1.998 20.492", "Ge 5.987 4.005 21.912", "Ge 7.994 8.017 23.334", "Ge 7.992 1.996 24.757", "Ge 1.972 6.005 26.178", "Ge 1.973 8.015 27.591", "Ge 3.988 4.002 29.017", "Ge 3.981 8.020 17.650", "Ge 3.981 2.000 19.071", "Ge 5.987 6.012 20.492", "Ge 5.986 8.018 21.915", "Ge 7.991 4.004 23.335", "Ge 7.992 6.010 24.756", "Ge 1.973 2.000 26.177", "Ge 1.970 4.002 27.607", "Ge 3.969 8.012 29.023", "Ge 7.994 4.007 17.650", "Ge 7.994 6.013 19.071", "Ge 1.974 1.999 20.492", "Ge 1.973 4.005 21.915", "Ge 3.978 8.017 23.335", "Ge 3.979 1.997 24.756", "Ge 5.986 6.013 26.178", "Ge 5.983 8.015 27.607", "Ge 7.982 3.999 29.023", "Ge 7.995 8.020 17.649", "Ge 7.994 2.000 19.071", "Ge 1.974 6.011 20.492", "Ge 1.974 8.018 21.912", "Ge 3.981 4.004 23.334", "Ge 3.979 6.009 24.757", "Ge 5.985 1.992 26.178", "Ge 5.986 4.002 27.591", "Ge 8.001 8.015 29.017", "Ge 3.977 6.003 30.444", "Ge 5.981 1.965 31.864", "Ge 5.987 4.000 33.226", "Ge 0.027 -0.008 34.689", "Ge 7.961 1.966 36.166", "Ge 1.948 5.581 37.628", "Ge 3.978 1.997 30.438", "Ge 5.988 6.033 31.862", "Ge 5.971 8.010 33.342", "Ge 7.919 3.984 34.728", "Ge 8.013 6.022 36.116", "Ge 2.004 2.338 37.580", "Ni 1.621 3.924 39.402", "Ni 3.011 1.467 39.757", "Ge 3.442 7.171 39.843", "Ge 3.871 3.699 39.835", "Ni 1.663 7.897 41.412", "Ni 1.603 3.942 43.043", "Ni 3.154 1.412 42.972", "Ni 3.164 5.394 41.358", "Ge 0.844 5.525 41.235", "Ge 3.316 7.098 43.036", "Ge 3.941 3.741 43.020", "Ge 1.482 2.252 41.350", "Ni 1.658 7.904 44.644", "Ni 3.160 5.394 44.689", "Ge 0.808 5.582 44.674", "Ge 1.494 2.205 44.670", "Ge 5.664 3.999 38.279", "Ge 7.990 1.990 30.444", "Ge 1.968 5.978 31.864", "Ge 1.974 8.013 33.226", "Ge 4.040 4.005 34.689", "Ge 3.948 5.979 36.166", "Ge 5.961 1.568 37.628", "Ge 7.991 6.010 30.438", "Ge 1.975 2.020 31.862", "Ge 1.958 3.997 33.342", "Ge 3.906 7.997 34.728", "Ge 4.000 2.009 36.116", "Ge 6.017 6.352 37.580", "Ni 5.634 7.937 39.402", "Ni 7.024 5.480 39.757", "Ge 7.455 3.158 39.843", "Ge 7.885 7.712 39.835", "Ni 5.676 3.884 41.412", "Ni 5.616 7.955 43.043", "Ni 7.167 5.425 42.972", "Ni 7.177 1.381 41.358", "Ge 4.857 1.512 41.235", "Ge 7.329 3.085 43.036", "Ge 7.954 7.754 43.020", "Ge 5.495 6.265 41.350", "Ni 5.671 3.891 44.644", "Ni 7.173 1.381 44.689", "Ge 4.821 1.569 44.674", "Ge 5.507 6.218 44.670", "Ge 1.651 8.012 38.279", "Ni 5.644 7.931 46.319", "Ni 7.140 5.427 46.346", "Ge 7.312 3.100 46.333", "Ge 7.992 7.752 46.331", "Ni 5.672 3.890 48.016", "Ni 5.629 7.937 49.647", "Ni 7.141 5.429 49.650", "Ni 7.174 1.380 47.969", "Ge 4.839 1.558 47.992", "Ge 7.332 3.082 49.636", "Ge 7.960 7.753 49.637", "Ge 5.490 6.231 47.989", "Ni 5.668 3.887 51.264", "Ni 5.629 7.942 52.956", "Ni 7.132 5.433 52.956", "Ni 7.174 1.377 51.282", "Ge 4.840 1.564 51.323", "Ge 7.310 3.095 52.956", "Ge 7.966 7.765 52.956", "Ge 5.484 6.222 51.320", "Ni 5.661 3.897 54.614", "Ni 7.165 1.387 54.614", "Ge 4.827 1.565 54.614", "Ge 5.484 6.234 54.614", "Ni 1.631 3.918 46.319", "Ni 3.127 1.414 46.346", "Ge 3.299 7.114 46.333", "Ge 3.979 3.739 46.331", "Ni 1.659 7.903 48.016", "Ni 1.616 3.924 49.647", "Ni 3.128 1.416 49.650", "Ni 3.161 5.393 47.969", "Ge 0.826 5.571 47.992", "Ge 3.319 7.095 49.636", "Ge 3.947 3.740 49.637", "Ge 1.477 2.218 47.989", "Ni 1.655 7.900 51.264", "Ni 1.616 3.929 52.956", "Ni 3.119 1.419 52.956", "Ni 3.161 5.390 51.282", "Ge 0.827 5.577 51.323", "Ge 3.296 7.108 52.956", "Ge 3.953 3.752 52.956", "Ge 1.471 2.209 51.320", "Ni 1.648 7.910 54.614", "Ni 3.151 5.400 54.614", "Ge 0.814 5.578 54.614", "Ge 1.470 2.221 54.614"], "doped": ["Ge 3.985 5.715 7.765", "Ge 5.991 2.055 9.094", "Ge 5.991 4.059 10.511", "Ge 7.998 8.028 11.930", "Ge 7.998 2.010 13.350", "Ge 1.978 6.033 14.773", "Ge 1.978 8.041 16.195", "Ge 3.984 1.701 7.766", "Ge 5.990 6.068 9.094", "Ge 5.991 0.046 10.511", "Ge 7.997 4.015 11.930", "Ge 7.998 6.024 13.351", "Ge 1.978 2.020 14.773", "Ge 1.978 4.028 16.196", "Ge 7.998 5.714 7.767", "Ge 1.977 2.055 9.094", "Ge 1.978 4.059 10.511", "Ge 3.984 8.028 11.930", "Ge 3.985 2.010 13.351", "Ge 5.991 6.034 14.773", "Ge 5.991 8.041 16.196", "Ge 7.997 1.702 7.765", "Ge 1.979 6.068 9.094", "Ge 1.978 0.046 10.511", "Ge 3.984 4.015 11.930", "Ge 3.984 6.023 13.351", "Ge 5.991 2.020 14.773", "Ge 5.991 4.029 16.195", "H 3.984 4.208 7.503", "H 3.985 6.365 6.381", "H 3.985 2.345 6.380", "H 3.983 0.193 7.512", "H 7.997 6.357 6.380", "H 7.998 4.206 7.514", "H 7.997 2.353 6.381", "H 7.998 0.195 7.501", "Ge 3.985 4.033 17.618", "Ge 3.985 6.041 19.042", "Ge 5.992 2.033 20.465", "Ge 5.992 4.041 21.887", "Ge 8.000 8.059 23.310", "Ge 7.999 2.039 24.736", "Ge 1.979 6.056 26.158", "Ge 1.980 8.066 27.575", "Ge 3.995 4.059 28.998", "Ge 3.985 8.046 17.619", "Ge 3.985 2.029 19.042", "Ge 5.992 6.046 20.465", "Ge 5.992 8.054 21.889", "Ge 7.997 4.046 23.313", "Ge 7.998 6.056 24.735", "Ge 1.980 2.048 26.158", "Ge 1.978 4.054 27.586", "Ge 3.974 8.070 29.013", "Ge 7.998 4.033 17.618", "Ge 7.998 6.041 19.042", "Ge 1.978 2.034 20.465", "Ge 1.979 4.041 21.891", "Ge 3.984 8.060 23.311", "Ge 3.987 2.041 24.736", "Ge 5.991 6.066 26.157", "Ge 5.991 8.066 27.597", "Ge 7.989 4.064 29.002", "Ge 7.998 8.046 17.619", "Ge 7.998 2.029 19.041", "Ge 1.979 6.045 20.465", "Ge 1.979 8.055 21.886", "Ge 3.987 4.046 23.313", "Ge 3.985 6.056 24.734", "Ge 5.993 2.041 26.161", "Ge 5.993 4.057 27.570", "Ge 8.011 8.072 29.009", "Ge 3.987 6.057 30.431", "Ge 5.989 2.032 31.849", "Ge 5.990 4.061 33.222", "Ge 0.038 0.048 34.660", "Ge 8.014 2.010 36.142", "Ge 1.952 5.613 37.624", "Ge 3.981 2.061 30.427", "Ge 5.998 6.088 31.849", "Ge 5.981 8.072 33.317", "Ge 7.914 4.054 34.739", "Ge 8.004 6.103 36.134", "Ge 2.050 2.347 37.555", "Ni 1.641 3.896 39.369", "Ni 3.033 1.480 39.742", "Ge 3.427 7.162 39.828", "Ge 3.909 3.701 39.874", "Ni 1.659 7.866 41.399", "Ni 1.592 3.933 43.017", "Ni 3.138 1.404 42.935", "Ni 3.146 5.391 41.338", "Ge 0.813 5.464 41.185", "Ge 3.308 7.080 43.027", "Ge 3.917 3.735 43.031", "Ge 1.454 2.229 41.319", "Ni 1.658 7.893 44.641", "Ni 3.147 5.385 44.700", "Ge 0.806 5.564 44.669", "Ge 1.498 2.199 44.659", "Se 5.547 4.279 38.126", "Ge 7.992 2.060 30.423", "Ge 1.988 6.038 31.867", "Ge 1.983 8.099 33.195", "Ge 4.067 4.067 34.721", "Ge 3.909 6.105 36.114", "Ge 6.110 1.561 37.728", "Ge 8.008 6.066 30.434", "Ge 1.971 2.106 31.845", "Ge 1.974 4.063 33.367", "Ge 3.914 8.115 34.692", "Ge 4.103 2.059 36.177", "Ge 5.954 6.714 37.489", "Ni 5.625 7.920 39.513", "Ni 6.989 5.349 39.698", "Ge 7.423 2.990 39.642", "Ge 7.875 7.617 39.859", "Ni 5.695 3.830 41.472", "Ni 5.614 7.922 43.038", "Ni 7.169 5.396 42.966", "Ni 7.178 1.343 41.373", "Ge 4.860 1.506 41.254", "Ge 7.354 3.047 43.031", "Ge 7.955 7.716 43.021", "Ge 5.498 6.208 41.350", "Ni 5.669 3.868 44.619", "Ni 7.173 1.360 44.685", "Ge 4.813 1.544 44.657", "Ge 5.501 6.196 44.663", "Ge 1.625 8.034 38.298", "Ni 5.640 7.915 46.310", "Ni 7.135 5.413 46.338", "Ge 7.311 3.088 46.319", "Ge 7.990 7.738 46.328", "Ni 5.671 3.878 48.009", "Ni 5.626 7.933 49.642", "Ni 7.141 5.421 49.648", "Ni 7.170 1.371 47.957", "Ge 4.836 1.548 47.985", "Ge 7.328 3.072 49.631", "Ge 7.955 7.750 49.636", "Ge 5.490 6.221 47.987", "Ni 5.668 3.884 51.266", "Ni 5.629 7.942 52.956", "Ni 7.132 5.433 52.956", "Ni 7.174 1.372 51.284", "Ge 4.841 1.560 51.322", "Ge 7.310 3.095 52.956", "Ge 7.966 7.765 52.956", "Ge 5.485 6.220 51.319", "Ni 5.661 3.897 54.614", "Ni 7.165 1.387 54.614", "Ge 4.827 1.565 54.614", "Ge 5.484 6.234 54.614", "Ni 1.627 3.907 46.331", "Ni 3.124 1.405 46.343", "Ge 3.294 7.105 46.335", "Ge 3.978 3.725 46.326", "Ni 1.655 7.894 48.017", "Ni 1.615 3.916 49.643", "Ni 3.129 1.409 49.652", "Ni 3.164 5.381 47.970", "Ge 0.823 5.564 47.989", "Ge 3.321 7.089 49.632", "Ge 3.950 3.733 49.638", "Ge 1.474 2.205 47.993", "Ni 1.656 7.894 51.260", "Ni 1.616 3.929 52.956", "Ni 3.119 1.420 52.956", "Ni 3.159 5.388 51.279", "Ge 0.825 5.573 51.320", "Ge 3.297 7.108 52.956", "Ge 3.953 3.752 52.956", "Ge 1.469 2.205 51.320", "Ni 1.648 7.910 54.614", "Ni 3.152 5.400 54.614", "Ge 0.814 5.578 54.614", "Ge 1.471 2.221 54.614"]}, "notes_on_the_results": {"warnings": ["In r²SCAN the Fermi level of the clean and doped cells lies at or past a band edge of Ge. Carriers then limit the shift, which depends on the method's gap and the slab's thickness.", "In r²SCAN a site about halfway to the interior of Ge differs from the like site there by −0.14 eV, so that reference depends on its depth or its neighbours."]}, "run_times": ["r²SCAN relaxation in our DFT code, 37 runs (178 to 179 atoms): 524 to 1,597 s each on 16 vCPUs (AMD EPYC).", "search of the dopant's sites with the learned potential PET-MAD (178 atoms): 849 s on 16 vCPUs (AMD EPYC).", "r²SCAN single point in our DFT code, 14 runs (2 to 178 atoms): 5 to 326 s each on 16 vCPUs (AMD EPYC).", "r²SCAN single point in our DFT code, 14 runs (178 atoms): 254 to 569 s each on 32 vCPUs (AMD EPYC).", "HSE06 single point in our DFT code, 12 runs (178 atoms): 438 to 747 s each on 32 vCPUs (AMD EPYC).", "r²SCAN relaxation in our DFT code, 6 runs (356 atoms): 485 to 1,739 s each on 32 vCPUs (AMD EPYC).", "r²SCAN single point in our DFT code, 4 runs (356 atoms): 495 to 720 s each on 60 vCPUs (AMD EPYC, Intel Xeon).", "r²SCAN band edges of a bulk crystal in our DFT code, 2 runs (2 atoms): 6 to 7 s each on 16 vCPUs (AMD EPYC).", "HSE06 band edges of a bulk crystal in our DFT code (2 atoms): 9 s on 16 vCPUs (AMD EPYC)."]}